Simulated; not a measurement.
{"formula": "BaTa6O16", "space_group": "Amm2", "property": "band gap", "method": {"name": "HSE06, without phonons or spin–orbit coupling, but for the values that name the coupling", "program": "dft", "known_error": "In our tests on 25 oxides of early transition metals to which it gave 2 to 4 eV, HSE06 missed the measured gap, mostly an edge of absorption, by 0.4 eV on average, and was usually too wide."}, "notes": ["The change that spin–orbit coupling makes to the gap is from HSE06 made self-consistent with it.", "Coordinates of k are in the reciprocal axes of the conventional cell."], "values": {"band_gap_eV": 3.73, "gap_type": "indirect", "valence_top_at": "zone-boundary point k = (0.5, 0, 1)", "conduction_bottom_at": "zone-boundary point k = (0, 0.5, 0.5)", "least_direct_gap_eV": 4.46, "least_direct_gap_at": "zone-boundary point k = (0, 0.5, 0.5)", "band_gap_with_spin_orbit_eV": 3.72, "least_direct_gap_with_spin_orbit_eV": 4.44}, "structure": {"cell": {"a": 3.882, "b": 10.283, "c": 15.124}, "sites": [["Ba", "2a", 0, 0, -0.0001], ["Ta", "2b", 0.5, 0, 0.1943], ["Ta", "2b", 0.5, 0, 0.4074], ["Ta", "4e", 0.5, 0.1852, 0.5848], ["Ta", "4e", 0.5, 0.1858, 0.8334], ["O", "2a", 0, 0, 0.1856], ["O", "2a", 0, 0, 0.4032], ["O", "2b", 0.5, 0, 0.5427], ["O", "2b", 0.5, 0, 0.8777], ["O", "4d", 0, 0.1763, 0.8516], ["O", "4d", 0, 0.1908, 0.5812], ["O", "4e", 0.5, 0.1225, 0.2944], ["O", "4e", 0.5, 0.1269, 0.0951], ["O", "4e", 0.5, 0.1504, 0.7112], ["O", "4e", 0.5, 0.1983, 0.4473]], "relaxed_in": "r²SCAN", "starting_structure": "a calculated one from the Materials Project"}, "ground_state": {"method": "r²SCAN", "program": "dft", "energy_above_hull_meV_per_atom": 7, "band_gap_eV": 2.75, "band_gap_with_spin_orbit_eV": 2.73, "magnetic_order": "none"}, "run_times": {"this_property": ["HSE06 single point with band energies, 2 runs (23 atoms): 36 s (20 k-points, bands at 1 k-point) and 95 s (54 k-points, bands at 3 k-points) on 16 vCPUs (AMD EPYC).", "HSE06+SOC single point with band energies (23 atoms, 20 k-points, bands at 1 k-point): 3.6 min on 32 vCPUs (AMD EPYC).", "Together these used 2.5 vCPU-hours."]}}